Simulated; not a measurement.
{"property": "formation energy and charge levels of a defect in a 2D semiconductor or insulator", "host": "monolayer ZrSe₂ (1T)", "formula": "ZrSe2", "defect": "Nb on a site of Zr beside a vacancy on a site of Se", "symbol": "Nb_Zr–v_Se", "series": ["Atoms on a site of Zr, beside a vacancy on a site of Se, in monolayer ZrSe₂, with what is put in changing", "Monolayers with Nb on the site of a cation beside a vacancy on the site of an anion, with the host changing"], "method": "Plane-wave PAW DFT in our DFT code, on a free-standing monolayer that repeats only in its plane, with no symmetry and no vibrations. r²SCAN+rVV10 made 68 rough relaxations in a cell of 36 sites at one k-point, from different sites, remade bonds, random moves and net spins, and from the lowest neutral shapes among 120 relaxations in a learned potential. The search had no starts from the learned potential PET-MAD. In 3,051 other cases its starts gave a neutral form over 0.1 eV (4% of a typical gap) below the other first starts' in 1.0%, and such a form of another defect in 2.4%. That test covered only neutral states. r²SCAN+rVV10 relaxed the lowest few at each charge in the main cell of 108 sites at Γ, and HSE06, which has no dispersion here, relaxed the lowest few of those, and each charge's shape at the next. r²SCAN+rVV10 also tried HSE06's lowest. rev-vdW-DF2 relaxed only r²SCAN+rVV10's lowest, or failing that HSE06's. Each of these three functionals has its own lattice, which is held. Forces were brought under 0.025 eV/Å. The charges from −2 to +2 were tried. The screened hybrid is a single point on HSE06's structure. It is r²SCAN with a share of exact exchange that follows the sheet's calculated screening, from 7% at short range to 100% at long range. Spin–orbit coupling is only in the values that name it, which are single points with any moment along the normal. Each listed charge's lowest state in the main cell was tested by our DFT code's search for lower electronic states. A charged cell is corrected to a lone defect by our own form of the dielectric-slab correction (after Komsa and others, Phys. Rev. X 4, 031044), with r²SCAN+rVV10's static polarisabilities and the far atoms' potentials.", "lab_check_and_known_error": "This kind missed its lab check for levels, sites and ionisation energies, and passed it for the type of doping. The levels were measured by tunnelling in Mo and W dichalcogenides on substrates, while these sheets are free, and are themselves uncertain by 0.1 to 0.35 eV. With spin–orbit shifts added, HSE06's one-electron levels missed 21 measured depths by 0.30 eV on average (14% of the gap, against a mark of 10%), mostly by being shallower, and ordered 87% of clearly different pairs rightly. Its charge transition levels missed 12 by 0.29 eV (15%), the screened hybrid's by 0.27 (14%), and both ordered only 55% rightly. HSE06 had the measured type of doping in 24 of 26 cases, and the site, shape or spin in 10 of 14, some of them measured on thicker crystals, and two hosts' ionisation energies missed by 3% on average. Before doubtful measurements were set aside those were 25 of 29, 10 of 15 and, for three hosts, 6%. No formation energy was checked against a measurement. In r²SCAN+rVV10, and mostly in Mo and W dichalcogenides, a cell about twice as large moved formation energies and levels by 0.02 eV on average (under 1% of the mean energy or gap), though a shallow carrier's can move by 0.2. In that functional VASP repeated 49 formation energies to 0.02 eV on average (0.7% of their mean size), and 99 levels to under 0.01 eV (0.3% of the gap). In 59 cases from across this kind, a search with three times the starts found an HSE06 state that was over 0.1 eV lower (4% of a typical gap) at 10 of 195 charges, by up to 0.85 eV, though at none in a Mo or W dichalcogenide.", "definitions": "A defect counts as named while its guests stay near their sites and no other atom leaves its own by most of a bond. Other defects of the same atoms, such as swaps, weren't searched in full. Charge transition levels are thermodynamic, between the lowest shapes and spins found at each charge, and include the weakly screened energy of charging a sheet in vacuum. Of the band gaps, only the screened hybrid's and G₀W₀'s have that energy too, so a level just beyond another method's edge (a negative depth) can be inside a free sheet's gap. The screened hybrid's depths can be a few tenths of an eV too large, as its gap is mostly wider than G₀W₀'s and lacks spin–orbit coupling. A substrate or a dielectric would narrow the gap, and make donors and acceptors shallower. A carrier spreads over the cell if its mean weight on the outer half of the atoms is over 60% of that on all. A charge that is only such a carrier isn't counted, and a method that doesn't hold a charge has no value for its levels. A defect that is positive at mid-gap acts as a donor, and one that is negative as an acceptor, while a neutral one may still be a deep trap. There two charges are given where a level lies within 0.1 eV, and a neutral defect's spread carrier counts as given up. The screening length is 2π times the in-plane polarisability. One-electron levels are Kohn–Sham eigenvalues above that method's valence band, aligned by the far atoms with no charge correction. They're among the ten bands on either side of the last filled one, less those that spread over the cell. Without spin or spin–orbit coupling each holds two electrons. HSE06's solid reservoirs have r²SCAN+rVV10's cells, which are scaled to its own minimum unless they hold layers, chains or molecules. In a limit that is rich in one of the host's elements, the monolayer sets the other's, and no further compound is considered. A method in which the monolayer is unstable against its elements has no such limits. Heights count from the bent sheet, and nearest atoms are in Å from the defect's middle, with z along the normal. Moments are Hirshfeld's. A small v is a vacancy.", "notes": ["Nb_Zr–v_Se(0) ended with other moments in rev-vdW-DF2 than it started with.", "At the charge -1, HSE06 didn't hold a further electron at the defect.", "At the charge -2, r²SCAN+rVV10 didn't hold a further electron at the defect.", "The charge +3 wasn't tried, and may be stable too."], "host_values": {"lattice_constants_Å": {"HSE06": [3.792], "r²SCAN+rVV10": [3.793], "rev-vdW-DF2": [3.777]}, "bonds_in_HSE06_Å": {"Zr–Se": [2.69]}, "band_gap_eV": {"HSE06": 1.21, "screened hybrid": 1.82, "r²SCAN+rVV10": 0.84, "rev-vdW-DF2": 0.46, "r²SCAN+rVV10 with spin–orbit coupling": 0.69, "G₀W₀ from r²SCAN, on HSE06's structure": 1.74}, "valence_band_from_the_vacuum_eV": {"HSE06": -6.18, "screened hybrid": -6.5, "r²SCAN+rVV10": -5.99, "rev-vdW-DF2": -5.76, "r²SCAN+rVV10 with spin–orbit coupling": -5.83}, "static_screening_length_in_r²SCAN+rVV10_Å": 169.1, "carriers_trapped_by_the_perfect_sheet": {"about": "In the same cells and methods, the sheet with no defect was searched for a pair of holes or of electrons that traps itself, from joined atoms and broken bonds, and in HSE06 for a single carrier, from a few distortions. A positive depth means that they are lower trapped than in the band, and a negative one that the state is metastable. No barrier to trapping was calculated, and none of this was checked against a measurement.", "states": [{"carriers": "two holes", "structure_in_HSE06": "Of the host's atoms, these have drawn together: Se–Se from 3.79 to 2.39 Å. Of the host's atoms, these have drawn apart: Se–Zr from 2.69 to 3.69 Å (×2). The sheet bends by 0.3 Å across the cell.", "transition": "(+2/0)", "above_the_valence_band_eV": {"HSE06": -0.48, "screened hybrid": -0.25, "r²SCAN+rVV10": -0.73}}]}, "formation_energy_eV_per_formula_unit": {"HSE06": -4.71, "r²SCAN+rVV10": -4.49, "rev-vdW-DF2": -3.9}}, "formation_energy_when_neutral_eV": {"caution": "Some of these results are doubtful; see the notes after them.", "from bcc Nb, hcp Zr and solid Se (P3_121)": {"HSE06": 4.59, "r²SCAN+rVV10": 4.77, "rev-vdW-DF2": 4.09}, "on the two limits": "They are lower bounds, since a guest's own compounds with the host's elements may form first, which can raise them by several eV.", "Zr-rich, with Nb from bcc Nb": {"HSE06": 2.24, "r²SCAN+rVV10": 2.53, "rev-vdW-DF2": 2.14}, "Se-rich, with Nb from bcc Nb": {"HSE06": -0.11, "r²SCAN+rVV10": 0.28, "rev-vdW-DF2": 0.19}, "notes_on_the_results": {"caution": ["The defect overlaps its images, so this value depends on the cell's size. In r²SCAN+rVV10 it moves by +0.24 eV from Γ to the zone's boundary. In rev-vdW-DF2 a carrier spreads over the cell, unlike in HSE06."]}}, "energy_to_part_it_into_its_two_neutral_defects_eV": {"HSE06": 0.56, "r²SCAN+rVV10": 0.35, "rev-vdW-DF2": 0.21}, "charge_with_the_Fermi_level_at_mid_gap": {"HSE06": "+2 or +1", "screened hybrid": "+2 or +1", "r²SCAN+rVV10": "+2 or +1", "rev-vdW-DF2": "+1"}, "charges_stable_within_the_gap": {"HSE06": [2, 1, 0], "screened hybrid": [2, 1, 0]}, "charge_transition_levels": [{"transition": "(+2/+1)", "caution": "Some of these results are doubtful; see the notes after them.", "from_the_vacuum_eV": {"HSE06": -5.61, "screened hybrid": -5.64, "r²SCAN+rVV10": -5.61, "rev-vdW-DF2": -5.72, "r²SCAN+rVV10 with spin–orbit coupling": -5.6}, "above_the_valence_band_eV": {"HSE06": 0.57, "screened hybrid": 0.85, "r²SCAN+rVV10": 0.38, "rev-vdW-DF2": 0.04, "r²SCAN+rVV10 with spin–orbit coupling": 0.23}, "below_the_conduction_band_eV": {"HSE06": 0.63, "screened hybrid": 0.97, "r²SCAN+rVV10": 0.46, "rev-vdW-DF2": 0.42, "r²SCAN+rVV10 with spin–orbit coupling": 0.46}, "notes_on_the_results": {"caution": ["In rev-vdW-DF2 a carrier spreads over the cell, unlike in HSE06."]}}, {"transition": "(+1/0)", "caution": "Some of these results are doubtful; see the notes after them.", "from_the_vacuum_eV": {"HSE06": -5.34, "screened hybrid": -5.38, "r²SCAN+rVV10": -5.42, "rev-vdW-DF2": -5.46, "r²SCAN+rVV10 with spin–orbit coupling": -5.41}, "above_the_valence_band_eV": {"HSE06": 0.84, "screened hybrid": 1.11, "r²SCAN+rVV10": 0.57, "rev-vdW-DF2": 0.3, "r²SCAN+rVV10 with spin–orbit coupling": 0.42}, "below_the_conduction_band_eV": {"HSE06": 0.37, "screened hybrid": 0.71, "r²SCAN+rVV10": 0.27, "rev-vdW-DF2": 0.15, "r²SCAN+rVV10 with spin–orbit coupling": 0.27}, "notes_on_the_results": {"caution": ["In rev-vdW-DF2 a carrier spreads over the cell, unlike in HSE06."]}}], "agreement_of_the_methods": "HSE06, r²SCAN+rVV10 and rev-vdW-DF2 agree on the sign of the formation energy from the elements, and span 0.68 eV, or 14% of the largest. HSE06, screened hybrid, r²SCAN+rVV10 and rev-vdW-DF2 agree on its charge at mid-gap, though a level lies close to there. From the vacuum, the 4 functionals' (+2/+1) levels span 0.11 eV, or 9% of HSE06's gap. From the vacuum, the 4 functionals' (+1/0) levels span 0.12 eV, or 10% of HSE06's gap.", "states": [{"charge": 2, "method": "HSE06", "net_spin_μB": 1, "structure": "One Nb lies 0.34 Å along the normal and 0.45 Å sideways from a site of Zr, with 5 Se at 2.37, 2.58 (×2) and 2.62 (×2) Å and 4 Zr at 3.59 (×2), 3.72 and 3.76 Å. A site of Se is empty, and around it Zr–Zr is 4.34 Å, against 3.79 Å in the perfect sheet. The two sites are 2.69 Å apart. The sheet bends by 0.2 Å across the cell.", "largest_moments_μB": ["Nb 0.70", "Zr 0.05"], "Bader_charges_e": ["Nb +1.62"], "one_electron_levels_in_the_gap_eV": {"HSE06": ["0.32: up, filled, 46% on Nb, 38% on Se, 16% on Zr"], "r²SCAN+rVV10 with spin–orbit coupling": ["0.37: filled"]}, "charge_correction_eV": 1.63, "nearest_atoms": ["Nb 0.00 -1.32 -0.48", "Se 0.01 -3.28 -1.81", "Se 1.73 -1.90 1.34", "Se -1.72 -1.91 1.35", "Se -1.75 0.22 -1.68", "Se 1.76 0.22 -1.67", "Zr 2.17 2.57 -0.47", "Zr -2.17 2.57 -0.47", "Zr -1.98 -4.28 0.02", "Zr 1.99 -4.27 0.02", "Se -3.65 1.37 1.33", "Se 3.67 1.37 1.33", "Se 1.88 4.48 1.31", "Se -1.87 4.48 1.31", "Zr -3.69 -0.88 -0.18", "Zr 3.71 -0.88 -0.18", "Se 0.00 3.47 -1.74"], "next_states_found": [{"higher_by_eV": {"HSE06": 0.09}, "net_spin_μB": 1, "structure": "One Nb lies 0.22 Å along the normal and 0.44 Å sideways from a site of Zr, with 5 Se at 2.44, 2.51, 2.58 (×2) and 2.64 Å and 4 Zr at 3.41, 3.60 and 3.83 (×2) Å. A site of Se is empty, and around it Zr–Zr is 4.35 Å, against 3.79 Å in the perfect sheet. The two sites are 2.69 Å apart. The sheet bends by 0.2 Å across the cell."}]}, {"charge": 1, "method": "HSE06", "net_spin_μB": 2, "structure": "One Nb lies 0.26 Å along the normal and 0.45 Å sideways from a site of Zr, with 5 Se at 2.44, 2.58, 2.62 (×2) and 2.67 Å and 4 Zr at 3.36, 3.59, 3.64 and 3.76 Å. A site of Se is empty, and around it Zr–Zr is 4.34 Å, against 3.79 Å in the perfect sheet. The two sites are 2.69 Å apart. The sheet bends by 0.2 Å across the cell.", "largest_moments_μB": ["Nb 1.10", "Zr 0.26", "Zr 0.10", "Se 0.07", "Zr 0.06"], "Bader_charges_e": ["Nb +1.51"], "one_electron_levels_in_the_gap_eV": {"HSE06": ["0.39: up, filled, 39% on Nb, 37% on Se, 24% on Zr", "0.43: up, filled, 39% on Se, 34% on Nb, 27% on Zr"], "r²SCAN+rVV10 with spin–orbit coupling": ["0.36: filled", "0.53: filled"]}, "charge_correction_eV": 0.42, "nearest_atoms": ["Nb -0.03 -1.32 -0.38", "Se 0.06 -3.30 -1.81", "Se 1.76 -1.92 1.38", "Se -1.78 -1.96 1.47", "Se -1.74 0.22 -1.62", "Se 1.77 0.19 -1.66", "Zr -2.14 2.57 -0.44", "Zr 2.19 2.56 -0.49", "Zr -1.83 -4.14 -0.06", "Zr 1.97 -4.27 0.00", "Zr -3.63 -0.89 -0.10", "Zr 3.69 -0.88 -0.17", "Se 3.69 1.37 1.33", "Se -3.63 1.39 1.38", "Se 1.91 4.47 1.30", "Se -1.84 4.49 1.33", "Se 0.02 3.46 -1.74"], "next_states_found": [{"higher_by_eV": {"HSE06": 0.03}, "net_spin_μB": 2, "structure": "One Nb lies 0.13 Å along the normal and 0.45 Å sideways from a site of Zr, with 5 Se at 2.51, 2.57 (×2) and 2.64 (×2) Å and 4 Zr at 3.38 (×2), 3.79 and 3.81 Å. A site of Se is empty, and around it Zr–Zr is 4.35 Å, against 3.79 Å in the perfect sheet. The two sites are 2.69 Å apart. The sheet bends by 0.2 Å across the cell."}, {"higher_by_eV": {"HSE06": 0.16}, "net_spin_μB": 0, "structure": "One Nb lies 0.14 Å along the normal and 0.48 Å sideways from a site of Zr, with 5 Se at 2.48, 2.55 (×2) and 2.64 (×2) Å and 4 Zr at 3.37 (×2) and 3.81 (×2) Å. A site of Se is empty, and around it Zr–Zr is 4.35 Å, against 3.79 Å in the perfect sheet. The two sites are 2.69 Å apart. The sheet bends by 0.2 Å across the cell. Its moments are opposed (a broken-symmetry state), so this isn't a true gap between multiplets."}]}, {"charge": 0, "method": "HSE06", "net_spin_μB": 3, "structure": "One Nb lies 0.17 Å along the normal and 0.49 Å sideways from a site of Zr, with 5 Se at 2.51, 2.62 (×2) and 2.67 (×2) Å and 4 Zr at 3.34 (×2) and 3.67 (×2) Å. A site of Se is empty, and around it Zr–Zr is 4.34 Å, against 3.79 Å in the perfect sheet. The two sites are 2.69 Å apart. The sheet bends by 0.2 Å across the cell.", "largest_moments_μB": ["Nb 1.46", "Zr 0.29", "Zr 0.29", "Zr 0.10", "Zr 0.10", "Se 0.10", "Se 0.07"], "Bader_charges_e": ["Nb +1.40"], "one_electron_levels_in_the_gap_eV": {"HSE06": ["0.45 (×2): up, filled, 37% on Se, 32% on Zr, 30% on Nb", "0.54: up, filled, 40% on Nb, 35% on Se, 25% on Zr"], "r²SCAN+rVV10 with spin–orbit coupling": ["0.33: filled", "0.38: filled", "0.44: filled"]}, "nearest_atoms": ["Nb 0.00 -1.34 -0.27", "Se 0.00 -3.30 -1.83", "Se 1.74 0.20 -1.59", "Se -1.74 0.20 -1.59", "Se 1.81 -1.96 1.52", "Se -1.81 -1.96 1.52", "Zr 2.17 2.56 -0.44", "Zr -2.17 2.56 -0.45", "Zr -1.84 -4.11 -0.06", "Zr 1.84 -4.11 -0.06", "Zr -3.63 -0.88 -0.08", "Zr 3.64 -0.88 -0.08", "Se -3.67 1.41 1.38", "Se 3.67 1.41 1.38", "Se -1.88 4.50 1.33", "Se 1.88 4.50 1.33", "Se 0.00 3.48 -1.72"], "next_states_found": [{"higher_by_eV": {"HSE06": 0.18}, "net_spin_μB": 1, "structure": "One Nb lies 0.24 Å along the normal and 0.47 Å sideways from a site of Zr, with 5 Se at 2.45, 2.58, 2.62 (×2) and 2.68 Å and 4 Zr at 3.34, 3.57, 3.64 and 3.74 Å. A site of Se is empty, and around it Zr–Zr is 4.34 Å, against 3.79 Å in the perfect sheet. The two sites are 2.69 Å apart. The sheet bends by 0.2 Å across the cell."}, {"higher_by_eV": {"HSE06": 0.2}, "net_spin_μB": 1, "structure": "One Nb lies 0.11 Å along the normal and 0.51 Å sideways from a site of Zr, with 5 Se at 2.51, 2.58 (×2) and 2.66 (×2) Å and 4 Zr at 3.29 (×2) and 3.75 (×2) Å. A site of Se is empty, and around it Zr–Zr is 4.35 Å, against 3.79 Å in the perfect sheet. The two sites are 2.69 Å apart. The sheet bends by 0.2 Å across the cell."}]}], "run_times": ["r²SCAN+rVV10 single point in our DFT code (36 atoms): 15 s on 4 vCPUs (AMD EPYC).", "r²SCAN+rVV10 rough relaxations of the search, up to eight in turn, in our DFT code, 16 runs (35 atoms): 50 to 1,223 s each on 4 vCPUs (AMD EPYC 9755).", "relaxations with a learned potential, and not DFT (35 atoms): 2 s on one shared H100.", "r²SCAN+rVV10 single point in our DFT code, 5 runs (107 to 108 atoms): 42 to 267 s each on 16 vCPUs (AMD EPYC, AMD EPYC 9755).", "r²SCAN+rVV10 relaxation in our DFT code, 11 runs (107 atoms): 249 to 560 s each on 16 vCPUs (AMD EPYC 9755, Intel Xeon 6975P-C).", "HSE06 single point in our DFT code (108 atoms): 16 s on one H200.", "HSE06 relaxation in our DFT code, 14 runs (107 atoms): 18 to 53 s each on one H100.", "HSE06 search for a lower electronic state in our DFT code, 3 runs (107 atoms): 39 to 49 s each on one H100.", "r²SCAN+rVV10 search for a lower electronic state in our DFT code, 4 runs (107 atoms): 421 to 1,431 s each on 16 vCPUs (AMD EPYC 9755).", "screened hybrid single point in our DFT code (108 atoms): 32 s on one H200.", "screened hybrid single point with a search for a lower electronic state in our DFT code, 3 runs (107 atoms): 112 to 154 s each on one H100.", "rev-vdW-DF2 single point in our DFT code (108 atoms): 57 s on 16 vCPUs (AMD EPYC).", "rev-vdW-DF2 relaxation with a search for a lower electronic state in our DFT code, 3 runs (107 atoms): 411 to 470 s each on 16 vCPUs (AMD EPYC 9755).", "r²SCAN+rVV10 spin–orbit single point in our DFT code (108 atoms): 15 s on one H200.", "r²SCAN+rVV10 spin–orbit single point with a search for a lower electronic state in our DFT code, 3 runs (107 atoms): 43 to 48 s each on one H100."]}